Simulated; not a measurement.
{"formula": "BaNdGaO4", "space_group": "P2_12_12_1", "property": "point defect", "of": {"defect": "interstitial H"}, "method": {"name": "HSE06 supercell at one k-point, with the atoms held where r²SCAN left them after a search in PBEsol, and corrected for its size", "program": "VASP 6.6.1, with our DFT code for the band gap and the permittivities, and pydefect 0.10.1 for the correction", "known_error": "Hydrogen's levels were 0.09 eV from measured ones on average in eight semiconductors, though in wide gaps it came out deep where a shallow state is also seen."}, "notes": ["Charges from +1 to −1 were calculated, in a supercell of 112 atoms whose images lie 12.2 Å apart. There, at one mean-value k-point, away from Γ, VASP relaxed eleven defect structures with PBEsol, and then, with r²SCAN, the best at each charge that the defect held. A relaxation stops, often at its first step in the second functional, once it is predicted to gain under 4 meV more in the first or 8 meV in the second, and that gain is counted. One that runs out of steps may have up to 50 meV left. The size correction (after Kumagai and Oba) uses a static permittivity of 17.2 to 19.2 by axis.", "Only its likeliest places were calculated, so a lower one may have been missed. Only the nearest neighbours are listed, so longer bonds may be left out.", "The remaining notes are on the crystal's structure and ground state.", "Nd is calculated as trivalent, with its 4f electrons held in the core, so their moment and levels are left out. Its PAW file is pslibrary's, regenerated with an added f projector that was set by agreement with VASP.", "The gap in r²SCAN is usually too narrow, but the 4f levels that are left out, above all Pr's and Tb's, can really lie inside a wide gap, and make the real one narrower still."], "caution": "Some of these results are doubtful; see the notes after them.", "values": {"host_band_gap_eV": 5.47, "stable_charges": [1, -1], "transition_levels": [{"charges": "+1/-1", "above_valence_band_eV": 3.36, "below_conduction_band_eV": 2.12}]}, "structure": {"cell": {"a": 5.861, "b": 7.113, "c": 9.942}, "sites": [["Ba", "4a", 0.0058, 0.0797, 0.4211], ["Nd", "4a", 0.0136, 0.2476, 0.7996], ["Ga", "4a", 0.0134, 0.5347, 0.4172], ["O", "4a", 0.0009, 0.9017, 0.9227], ["O", "4a", 0.1648, 0.7504, 0.4707], ["O", "4a", 0.2436, 0.4469, 0.3036], ["O", "4a", 0.2445, 0.9859, 0.183]], "relaxed_in": "r²SCAN", "starting_structure": "a measured one from the Crystallography Open Database"}, "ground_state": {"method": "r²SCAN", "program": "our DFT code", "energy_above_hull_meV_per_atom": 0, "magnetic_order_without_4f_moments": "none"}, "notes_on_the_results": {"notes": ["VASP then ran HSE06 on four of the defect's structures and on the perfect cell, with the atoms held. Those are the states that were stable in r²SCAN or might become so, and the hybrid hasn't tested any other charge. The valence-band top is the perfect cell's highest level, moved by r²SCAN's step from its k-point to the true top, and the gap of 5.5 eV is HSE06's by our DFT code. The 4f electrons of Nd are held in the core, so any band edge, level or trapping that they would bring is left out.", "As the Fermi level rises through the gap, the defect's charge goes from +1 to −1. (+1/−1) lies 3.36 eV above the valence-band top and 2.12 eV below the conduction-band bottom. It takes more than one electron at once (negative U), and there the charge 0 lies 1.31 eV higher.", "Counting from the valence-band top, the study from r²SCAN's energies, in the same gap, has (+1/−1) at 3.24 eV.", "At a charge of +1, it has 1 O at 0.97 Å. At a charge of −1, it has 1 Ga at 1.62 Å.", "HSE06 often makes so wide a gap too narrow, by a few tenths of an eV or, in the widest, by over 2 eV, so levels may lie further from one edge or both than is given, and one just inside the true gap may be missed."]}, "run_times": {"this_property": ["Our DFT code, r²SCAN single point (28 atoms, 24 k-points): 18 s on 4 vCPUs (AMD EPYC).", "Our DFT code, HSE06 single point with band energies (28 atoms, 18 k-points, bands at 2 k-points): 4.8 min on 16 vCPUs (Intel Xeon).", "Our DFT code, r²SCAN single point with band energies (28 atoms, 60 k-points, bands at 4 k-points): 39 s on 4 vCPUs (AMD EPYC).", "Our DFT code, r²SCAN DFPT Γ-point phonons, permittivity and Born charges with their ground state (28 atoms, 24 k-points, 96-point k-mesh for the field's response in a reduced basis): 17 min on 16 vCPUs (AMD EPYC).", "pydefect, finite-size charge corrections, 21 runs: 2 to 5 s each on 4 vCPUs, summing to 61 s.", "Its runs, timed or not, include those on the perfect crystal, and the semilocal search for the defect's structures."]}}